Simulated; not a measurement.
{"formula": "PbCrPaO6", "space_group": "P312", "property": "effective masses", "method": {"name": "r²SCAN without spin–orbit coupling or phonons, as the bare bands' conductivity masses, averaged over each edge's carriers at 300 K", "program": "The DFT code and BoltzTraP2 26.3.1", "known_error": "We have no test on magnets or on bands as narrow as its holes', whose masses depend strongly on the functional, and whose real carriers often hop as small polarons."}, "notes": ["A carrier's mass is the harmonic mean over directions.", "The distance to the next band is the least at one k-point, among the states within 0.1 eV of the edge.", "The masses are averaged over magnetic domains.", "The moments are held in their order, which a real crystal may have lost at 300 K. Another order, even of nearly the same energy, can halve or double a heavy mass.", "In reality an actinide's 5f bands are much changed by spin–orbit coupling and by correlation, which are left out, so the figures for any edge that is made of them are only a rough guide.", "The remaining notes are on the crystal's structure and ground state.", "Few compounds of Pa have been made, so a missing competing phase is likelier than usual.", "r²SCAN can choose the wrong magnetic order, or give one to a crystal that really has none."], "caution": "Some of these results are doubtful; see the notes after them.", "values": {"electron_mass_mₑ": 1.4, "electron_masses_by_direction_mₑ": {"in the ab plane": 2.0, "along c": 0.87}, "electron_density_of_states_mass_mₑ": 1.4, "effective_density_of_conduction_states_at_300_K_per_cm3": 4.1e+19, "distance_to_the_next_conduction_band_of_its_spin_eV": 0.22, "hole_mass_mₑ": 5.0, "hole_masses_by_direction_mₑ": {"in the ab plane": 6.1, "along c": 3.7}, "hole_density_of_states_mass_mₑ": 6.0, "effective_density_of_valence_states_at_300_K_per_cm3": 3.7e+20, "distance_to_the_next_valence_band_of_its_spin_eV": 0.23}, "structure": {"cell": {"a": 5.294, "c": 4.787}, "sites": [["Pb", "1a", 0, 0, 0], ["Cr", "1c", "1/3", "2/3", 0], ["Pa", "1f", "2/3", "1/3", 0.5], ["O", "6l", 0.0188, 0.3586, 0.2353]], "relaxed_in": "r²SCAN", "starting_structure": "a calculated one from the Alexandria database"}, "ground_state": {"method": "r²SCAN", "program": "dft", "energy_above_hull_meV_per_atom": 175, "magnetic_order": "antiferromagnetic"}, "notes_on_the_results": {"notes": ["The gap of these bands, 1.30 eV, is well under HSE06's, 2.86, but HSE06 can overstate the gaps of such compounds, so either may be the nearer.", "The magnetic cell is twice as large as the crystal's primitive cell. That folds the bands, so the next band can be the same one, brought from another wavevector.", "The remaining notes are on the crystal's structure and ground state.", "Without a U, the gap in r²SCAN of a compound with moments on an open d shell can be several times too narrow."]}, "run_times": {"this_property": ["r²SCAN single point with band energies, 5 runs (18 atoms, 192 k-points, spin-polarised): from 21 s (bands at 84 k-points) to 2.4 min (bands at 320 k-points) on 16 vCPUs, summing to 6.9 min.", "BoltzTraP2, band interpolation and Boltzmann transport (18 atoms, 10 bands, 437 irreducible k-points): 6 s on 4 vCPUs (Intel Xeon).", "Together these used 1.9 vCPU-hours."]}}